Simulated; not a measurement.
{"formula": "NH4CoPO4·H2O", "space_group": "Pnma", "property": "altermagnetism and spin splitting", "method": {"name": "r²SCAN+U+rVV10 (U = 2.3 eV on Co)", "program": "dft", "known_error": "Its classing of a given order agreed with a second analysis for all 137 antiferromagnets in our tests, so it is as sure as the calculated order and structure."}, "notes": ["In the calculated order, spins are opposed in all of the Co–Co pairs at 3.70 Å and in none at 4.75 Å. The real crystal's pattern can be another.", "The remaining notes are on the crystal's structure and ground state.", "In our tests on oxides, the gap in r²SCAN with a U missed measured ones by 0.5 eV on average, and was about as often too wide as too narrow.", "r²SCAN+U+rVV10 can choose the wrong magnetic order, or give one to a crystal that really has none."], "caution": "Some of these results are doubtful; see the notes after them.", "values": {"is_altermagnet": false, "largest_spin_moment_within_a_sphere_μB": 2.61, "best_other_order_less_best_altermagnet_meV_per_magnetic_atom": 0.0}, "structure": {"cell": {"a": 17.42, "b": 5.594, "c": 4.752}, "sites": [["N", "4c", 0.014, 0.25, 0.2434], ["H", "4c", 0.4778, 0.25, 0.4315], ["H", "4c", 0.4818, 0.25, 0.071], ["H", "8d", 0.0472, 0.0982, 0.2408], ["H", "8d", 0.155, 0.1111, 0.8164], ["Co", "4c", 0.2371, 0.25, 0.3897], ["P", "4c", 0.3467, 0.25, 0.817], ["O", "4c", 0.1474, 0.25, 0.6947], ["O", "4c", 0.333, 0.25, 0.1319], ["O", "4c", 0.4335, 0.25, 0.7567], ["O", "8d", 0.1914, 0.5302, 0.1692]], "relaxed_in": "r²SCAN+U+rVV10 (U = 2.3 eV on Co)", "starting_structure": "a calculated one from the Materials Project"}, "ground_state": {"method": "r²SCAN+U+rVV10", "program": "dft", "energy_above_hull_meV_per_atom": 0, "magnetic_order": "antiferromagnetic"}, "notes_on_the_results": {"notes": ["It isn't an altermagnet, since an inversion takes one spin's atoms to the other's, which makes the two spins' bands the same at every k-point. Of the orders that were searched, the best altermagnet lies within 0.5 meV per Co of it, which is too close to rank. That compares the best order of each sort on the structure and k-points of the search's rougher runs, and so leaves out what each gains by relaxing. The two oppose about the same shares of the near pairs of spins, so a list of orders by those shares may show them as one."]}}